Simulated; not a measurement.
{"formula": "HgVBr2", "space_group": "P2/c", "property": "orbital make-up of the electronic states", "method": {"name": "r²SCAN+U+rVV10 (U = 1 eV on V), with Löwdin's projections of the states", "program": "our DFT code", "known_error": "In our tests on eleven compounds of Cr to Ni, VASP's U, which acts on other orbitals than our DFT code's, gave the d states 1 to 9 points more of the valence edge, in one made the lowest empty state another band's, and moved the d states' centre up by up to 0.4 eV and the anion's p down by up to 0.6 in the five where those were compared, while another choice of orbitals often changes a share by 10 to 60% of itself."}, "notes": ["Our DFT code projects the states on free atoms' orbitals, made orthogonal by Löwdin's method, and our own script averages over energy, so counts and shares are approximate.", "A shell's centre is the mean energy of the middle 80% of its filled states, over all its element's atoms, and its marks are the means around their 10% and 90% points. Its count includes its share of the bonds, so a formally empty shell has one too.", "Energies are from the valence-band top, and states are counted down to −17 eV. A shell may have gaps between its marks, so its centre is a mean and needn't be a level. Weight in a distant band can pull a mark far out, and the centre too.", "The U lowers the filled states of the shell that it acts on and raises the empty ones, so these figures depend on its size.", "The shares of the highest filled and the lowest empty state are means over any states that are degenerate with them. Those within 0.3 eV can differ, since a flatter band nearby can outweigh that state.", "These states are calculated without spin–orbit coupling, which would split Br 4p and Hg 5d.", "The remaining notes are on the crystal's structure and ground state.", "In our tests on five chlorides and bromides, the gap in r²SCAN with a U was up to 1.5 eV too narrow.", "With spin–orbit coupling a gap in r²SCAN+U+rVV10 is usually too narrow, so it needn't be nearer the real one than the gap without.", "r²SCAN+U+rVV10 can choose the wrong magnetic order, or give one to a crystal that really has none."], "caution": "Some of these results are doubtful; see the notes after them.", "structure": {"cell": {"a": 9.355, "b": 3.698, "c": 6.467, "beta": 90.13}, "sites": [["Hg", "2e", 0, 0.243, 0.25], ["V", "2f", 0.5, 0.24, 0.25], ["Br", "4g", 0.3366, 0.258, 0.5812]], "relaxed_in": "r²SCAN+U+rVV10 (U = 1 eV on V)", "starting_structure": "a calculated one from the Alexandria database"}, "values": {"filled_shells": {"Hg 5d": {"electrons_per_atom": 10.0, "centre_eV": -4.81, "lower_mark_eV": -5.1, "upper_mark_eV": -4.5}, "V 3d": {"electrons_per_atom": 3.7, "centre_eV": -1.32, "lower_mark_eV": -4.3, "upper_mark_eV": -0.5}, "Br 4p": {"electrons_per_atom": 5.4, "centre_eV": -3.8, "lower_mark_eV": -5.2, "upper_mark_eV": -2.5}}, "shares_within_0.3_eV_of_the_valence_band_top_percent": {"V 3d": 5, "Br 4p": 2, "Hg 5d": 1, "the rest": 92}, "shares_within_0.3_eV_of_the_conduction_band_bottom_percent": {"V 3d": 66, "Br 4p": 11, "the rest": 22}, "shares_of_the_highest_filled_state_percent": {"Br 4p": 2, "the rest": 98}, "shares_of_the_lowest_empty_state_percent": {"V 3d": 10, "Br 4p": 2, "the rest": 88}}, "ground_state": {"method": "r²SCAN+U+rVV10", "program": "our DFT code", "energy_above_hull_meV_per_atom": 68, "magnetic_order": "antiferromagnetic"}, "notes_on_the_results": {"notes": ["The rest of the states lies in shells that aren't named, such as most elements' outer s, or in no orbital, as between the atoms. At the valence-band top and lowest empty state it is so large that the named shells are a poor description. Most metals' empty p shells aren't projected on, so their neighbours' counts and shares take in part of that weight.", "The remaining notes are on the crystal's structure and ground state.", "The crystal's relaxation began in space group R-3m with 4 atoms in the primitive cell, and didn't keep that symmetry."]}, "run_times": {"this_property": ["Our DFT code, r²SCAN+U+rVV10 single point with density of states (16 atoms, 4×4×4 k-mesh, 576-point k-mesh for the density of states, spin-polarised): 99 s on 16 vCPUs (Intel Xeon)."]}}